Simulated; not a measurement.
{"formula": "La2ScPd3Ga4", "space_group": "P-4m2", "property": "orbital make-up of the electronic states", "method": {"name": "r²SCAN, with Löwdin's projections of the states", "program": "our DFT code", "known_error": "In our tests on 61 crystals, our DFT code and VASP agreed within 0.05 eV on a centre and 1 point on a share nine times in ten, but another choice of orbitals often changes a share by 10 to 60% of itself, and typically moves a centre by 0.1 eV, or by 0.3 for an early metal's d and 0.7 for a metal's p."}, "notes": ["Our DFT code projects the states on free atoms' orbitals, made orthogonal by Löwdin's method, and our own script averages over energy, so counts and shares are approximate.", "A shell's centre is the mean energy of the middle 80% of its filled states, over all its element's atoms, and its marks are the means around their 10% and 90% points. Its count includes its share of the bonds, so a formally empty shell has one too.", "Energies are from the Fermi level, and states are counted down to −12 eV, or −17 for La 5d, Sc 3d, Ga 4s and Ga 4p. A shell may have gaps between its marks, so its centre is a mean and needn't be a level. Weight in a distant band can pull a mark far out, and the centre too.", "Densities of states are of both spins, and are converged to about 5%, except beside narrow peaks and in dips. Those at the Fermi level are averaged over about 0.1 eV, so beside a steep edge they take in its tail.", "The rest of the states lies in shells that aren't named, such as most elements' outer s, or in no orbital, as between the atoms. Most metals' empty p shells aren't projected on, so their neighbours' counts and shares take in part of that weight.", "The d shells of La and Sc are wide enough to take in part of the neighbours' states, so their weight in the filled states and at the Fermi level can be too high.", "The f shell of La is empty in the free atom, so its count is mixed in from other states, and its weight in the filled states and at the Fermi level depends much on the projection."], "values": {"filled_shells": {"La 5d": {"electrons_per_atom": 2.0, "centre_eV": -2.14, "lower_mark_eV": -6.3, "upper_mark_eV": -0.2}, "La 4f": {"electrons_per_atom": 0.1, "centre_eV": -1.53, "lower_mark_eV": -4.6, "upper_mark_eV": -0.1}, "Sc 3d": {"electrons_per_atom": 1.7, "centre_eV": -1.49, "lower_mark_eV": -4.9, "upper_mark_eV": -0.2}, "Pd 4d": {"electrons_per_atom": 9.2, "centre_eV": -3.37, "lower_mark_eV": -4.6, "upper_mark_eV": -2.2}, "Ga 4s": {"electrons_per_atom": 1.2, "centre_eV": -6.29, "lower_mark_eV": -8.2, "upper_mark_eV": -1.8}, "Ga 4p": {"electrons_per_atom": 2.2, "centre_eV": -2.22, "lower_mark_eV": -5.5, "upper_mark_eV": -0.3}}, "states_at_the_fermi_level_per_eV_per_atom": 0.71, "mean_states_per_eV_per_atom_in_ranges_from_the_fermi_level": {"−1.5 to 0 eV": 0.62, "−0.3 to 0 eV": 0.71, "0 to 0.3 eV": 0.68, "0 to 1.5 eV": 0.6}, "shares_at_the_fermi_level_percent": {"Ga 4p": 37, "La 5d": 23, "Sc 3d": 17, "Pd 4d": 11, "La 4f": 3, "Ga 4s": 3, "the rest": 6}, "states_at_the_fermi_level_per_eV_per_atom_of_its_element": {"La 5d": 0.82, "La 4f": 0.12, "Sc 3d": 1.17, "Pd 4d": 0.27, "Ga 4s": 0.048, "Ga 4p": 0.66}}, "structure": {"cell": {"a": 4.272, "c": 11.277}, "sites": [["La", "2g", 0, 0.5, 0.2646], ["Sc", "1a", 0, 0, 0], ["Pd", "1b", 0.5, 0.5, 0], ["Pd", "2g", 0, 0.5, 0.6233], ["Ga", "1c", 0.5, 0.5, 0.5], ["Ga", "1d", 0, 0, 0.5], ["Ga", "2g", 0, 0.5, 0.8459]], "relaxed_in": "r²SCAN", "starting_structure": "a calculated one from the Alexandria database"}, "ground_state": {"method": "r²SCAN", "program": "our DFT code", "energy_above_hull_meV_per_atom": 83, "magnetic_order": "none"}, "notes_on_the_results": {"notes": ["Within 1.5 eV of the Fermi level the density of states, per eV and atom and averaged over about 0.1 eV, is highest (0.97) at +1.45 eV. Within 1.5 eV of the Fermi level it is lowest (0.32) at −1.40 eV."]}, "run_times": {"this_property": ["Our DFT code, r²SCAN single point with density of states (10 atoms, 256 k-points, 1,350-point k-mesh for the density of states): 29 s on 16 vCPUs (AMD EPYC)."]}}